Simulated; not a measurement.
{"film": "amorphous In–Ga–Zn oxide (In:Ga:Zn = 1:3:6)", "defect": "one H in an oxygen vacancy", "method": "Plane-wave PAW DFT in VASP 6.6.1, with the potentials In_d, Ga_d_GW, Zn, O and H, at 450 eV, in a periodic amorphous cell of about 72 metal atoms, made self-consistent at the one k-point (¼, ¼, ¼). Each run begins with a rough one in PBEsol, which in a charged cell gives a BRMIX warning, as it starts from neutral atoms. Every run is a single point at a structure that r²SCAN relaxed in our DFT code, in a cell that a learned potential had quenched. A defect's structure is a minimum from a search about one site. It needn't be the lowest there, nor its charge the stable one. The cell has one defect for about 100 O, and a uniform background cancels any charge. Its O are matched to the perfect film's by the least movement, which also names any vacant site, and a distance from the defect is from the nearest of that site and its H. r²SCAN and LAK are meta-GGAs, and HSE06 is a screened hybrid. A quadrupole coupling, as NMR sees it, is C_Q = eQV_zz/h, where V_zz is the largest principal value in size of the electric field gradient at the nucleus, with the atoms at rest and no spin. η is that tensor's asymmetry, from 0 to 1, and near 1 the sign of C_Q means little. Q is 2.85783 for ²H, −25.58 for ¹⁷O, 772 for ¹¹⁵In, 107 for ⁷¹Ga and 122 for ⁶⁷Zn, in mb (Pyykkö, Mol. Phys. 116, 1328, 2018), the last good to 8%. The cores are frozen, so their polarisation is left out. The atoms described are any H, any hydroxyl's O, the nearest metal to any H on metal and, where electrons are trapped, the nearby metal or pair of metals whose spheres gain most s electrons in r²SCAN. Beside an H, those must also match the metals that hold the electrons in our DFT code. If that leaves no O or no metal, the most changed one is added, which is that within 4 Å whose 1s level the defect moves most, up or down. In, Ga and Zn count as bonded to O within 2.65, 2.35 and 2.5 Å, and to H within 2.45, 2.2 and 2.25, and H to O within 1.3.", "film's_making": "The film is modelled by 8 cubic, periodic and stoichiometric cells of 154 atoms, with no surface and no hydrogen of their own. A learned potential cooled each from a melt, at 10 K/ps from 1,900 to 700 K, at no pressure. r²SCAN relaxed the cells to zero pressure, though a cube keeps a shear stress of about 1 GPa, and aged them: it put a vacancy (neutral, and +2) or a proton at each O, or a hydride beside each metal atom, relaxed, undid that and relaxed again, and kept any form that was over 0.04 eV lower with no O–O or metal–metal bond. A wider search can still find lower ones. A sputtered or ALD film isn't made so, and its structure may differ.", "known_errors": "Against PySCF's r²SCAN with all electrons in 11 small molecules, the gradients at In, Ga and Zn were on average 10 to 12% too small with the usual potentials, and 2 to 4% with semicore ones, which free the next s and p shells. With either they were about 4% too small at O, and 3% too large at H. In four cells of amorphous InGaZnO₄, semicore potentials raised In's by 10%, Ga's by 9% and Zn's by 4%. No value here is corrected for that. In five defects' cells with the usual potentials, a cutoff of 600 eV or four k-points moved an element's in r²SCAN by under 1% on average. No larger cell was tried, and no second code has repeated a film.", "lab_check": "Against seven measured couplings of Zn, Ga and O in crystalline oxides and hydroxides, r²SCAN's median miss was 20%, which misses our bar of 15%, LAK's 20% and HSE06's 18%. r²SCAN's were 20 to 26% too small at three Ga, 43% at the one Zn, and up to 17% too large at three O. With semicore potentials, which we tried afterwards, its median miss was 18%. We found none at In or H, or in a film.", "series": "Quadrupole couplings: single H atoms in oxygen vacancies in amorphous In–Ga–Zn oxide (In:Ga:Zn = 1:3:6)", "cell": {"name": "cell 7, site 73", "atoms_with_no_defect": "In7 Ga21 Zn42 O84", "side_Å": 12.59, "film's_density_g/cm³": 5.44}, "charge": "−1", "hydrogen_is": "H on metal", "metals_about_the_vacant_site_in_the_perfect_film": "Zn4", "atoms_within_4_Å_of_the_defect_or_described_below,_by_their_numbers_in_this_cell,_xyz_in_Å": "the vacant site: 0.35 -1.62 0.65; H 153: 0.00 0.00 0.00; Zn 64: -1.14 -1.36 0.21; Zn 56: 1.54 0.32 0.45; Zn 38: 0.68 -2.12 2.31; Zn 66: 0.78 -3.35 0.24; Ga 14: -1.04 0.73 -2.17; O 95: -2.30 -0.08 -1.09; O 138: 2.19 -0.60 2.12; O 125: -0.06 -0.78 -2.56; O 110: -2.07 -0.37 1.80; O 119: 2.65 -2.91 -0.18; O 86: 1.50 2.10 1.17; O 70: 2.48 0.11 -1.41; O 133: -0.14 2.27 -1.73; In 5: 0.04 3.06 0.18; Zn 36: 3.25 -2.18 1.50; O 113: -1.99 -3.32 -0.61; O 117: -0.25 -1.73 3.98; O 135: 2.34 -3.39 2.89; O 102: -1.60 2.76 1.44; Ga 19: -2.78 1.35 1.73; Ga 18: -1.99 -1.35 3.35; O 107: 0.63 -4.56 -1.38; Zn 46: 3.25 -1.73 -1.48; O 126: 0.93 -5.17 1.11; Zn 50: 1.64 -0.20 -3.24", "about_this_form": ["Its H is bonded as at charge +1, and metals nearby trap the two further electrons. Except in Ga-rich films with no In, such forms nearly always lie over their site's form at +1 in HSE06, even with the Fermi level at the conduction edge."], "nuclei": [{"nucleus": "²H of atom 153", "is": "an H on metal", "neighbours_(and_how_many_O_each_metal_has)": "Zn at 1.63 Å (3 O), Zn at 1.79 Å (3 O); nearest O at 2.55 and 2.68 Å", "C_Q_MHz": {"r²SCAN": 0.068, "LAK": 0.07, "HSE06": 0.07}, "η": {"r²SCAN": 0.29, "LAK": 0.3, "HSE06": 0.29}}, {"nucleus": "¹⁷O of atom 95", "is": "the most changed O within 4 Å", "neighbours_(and_how_many_O_each_metal_has)": "Ga at 1.82 Å (4 O), Ga at 1.85 Å (4 O), Zn at 2.16 Å (3 O)", "from_the_defect_Å": 2.55, "in_the_perfect_film": "Ga at 1.84 Å (4 O), Ga at 1.86 Å (4 O), Zn at 1.99 Å (4 O)", "moved_from_there_Å": 0.1, "in_the_perfect_film_in_r²SCAN": {"C_Q_MHz": 5.18, "η": 0.23}, "C_Q_MHz": {"r²SCAN": 5.09, "LAK": 4.77, "HSE06": 5.31}, "η": {"r²SCAN": 0.34, "LAK": 0.32, "HSE06": 0.37}}, {"nucleus": "⁶⁷Zn of atom 56", "is": "the nearest metal to an H on metal", "neighbours": "O at 1.93, 2.01 and 2.09 Å; H at 1.63 Å; nearest metal In at 3.14 Å", "from_the_defect_Å": 1.63, "in_the_perfect_film": "O at 1.92, 2.03, 2.04 and 2.07 Å; nearest metal Zn at 2.93 Å", "moved_from_there_Å": 0.28, "in_the_perfect_film_in_r²SCAN": {"C_Q_MHz": 24.9, "η": 0.38}, "C_Q_MHz": {"r²SCAN": -12.8, "LAK": -13.2, "HSE06": -13.4}, "η": {"r²SCAN": 0.4, "LAK": 0.39, "HSE06": 0.42}}, {"nucleus": "⁶⁷Zn of atom 38", "is": "a metal with a share of the trapped electrons", "neighbours": "O at 1.95, 2.15 and 2.17 Å; nearest metal Zn at 2.40 Å", "from_the_defect_Å": 1.77, "in_the_perfect_film": "O at 1.90, 1.98, 2.03 and 2.04 Å; nearest metal Zn at 2.69 Å", "moved_from_there_Å": 0.34, "s_electrons_gained_in_r²SCAN": 0.09, "in_the_perfect_film_in_r²SCAN": {"C_Q_MHz": 19.7, "η": 0.8}, "C_Q_MHz": {"r²SCAN": -21.3, "LAK": -22.1, "HSE06": -22.3}, "η": {"r²SCAN": 0.72, "LAK": 0.72, "HSE06": 0.72}}, {"nucleus": "⁶⁷Zn of atom 66", "is": "a metal with a share of the trapped electrons", "neighbours": "O at 1.96, 2.02 and 2.03 Å; nearest metal Zn at 2.40 Å", "from_the_defect_Å": 1.83, "in_the_perfect_film": "O at 1.92, 1.94, 1.97 and 1.99 Å; nearest metal Zn at 2.88 Å", "moved_from_there_Å": 0.41, "s_electrons_gained_in_r²SCAN": 0.07, "in_the_perfect_film_in_r²SCAN": {"C_Q_MHz": 16.0, "η": 0.83}, "C_Q_MHz": {"r²SCAN": 21.2, "LAK": 21.8, "HSE06": 22.0}, "η": {"r²SCAN": 0.47, "LAK": 0.52, "HSE06": 0.54}}], "other_atoms_within_4_Å": {"columns": "the atom (and its neighbours), its distance from the defect in Å, C_Q in MHz in the perfect film in r²SCAN, the same here in r²SCAN, LAK and HSE06, and η here in r²SCAN", "rows": ["Zn 64 (3 O and 1 H, was 4 O) 1.58 23.8 -9.3 9.8 -9.9 1.00", "Ga 14 (4 O) 2.52 10.8 -10.9 -10.9 -11.3 0.37", "O 138 (GaZn3) 2.56 -3.21 -3.51 -3.31 -3.64 0.09", "O 125 (GaZn2) 2.68 3.16 3.50 3.32 3.61 0.42", "O 110 (Ga2Zn) 2.77 5.60 5.48 5.03 5.72 0.59", "O 119 (Zn3) 2.77 -2.09 2.78 2.53 3.00 0.70", "O 86 (InZn2) 2.84 5.52 5.06 4.64 5.31 0.20", "O 70 (GaZn3) 2.86 2.48 2.62 2.52 2.67 0.13", "O 133 (InGaZn) 2.86 5.41 5.57 5.13 5.79 0.18", "In 5 (4 O) 3.06 -132 165 164 173 0.50", "Zn 36 (4 O) 3.07 25.2 18.0 18.3 18.5 0.30", "O 113 (Ga2Zn) 3.15 5.74 5.94 5.58 6.17 0.03", "O 117 (GaZn3) 3.39 2.45 2.57 2.41 2.69 0.41", "O 135 (GaZn3) 3.48 -1.85 1.76 1.64 1.87 0.91", "O 102 (InGa2) 3.50 5.71 5.64 5.21 5.87 0.37", "Ga 19 (4 O) 3.54 -7.4 -7.4 -7.2 -7.5 0.24", "Ga 18 (4 O) 3.58 16.8 16.3 16.3 16.8 0.47", "O 107 (Ga2Zn2, was GaZn2) 3.59 -3.05 -2.49 -2.39 -2.56 0.60", "Zn 46 (4 O) 3.60 -25.3 -27.1 -27.4 -28.3 0.91", "O 126 (Ga2Zn) 3.63 5.37 -4.71 -4.48 -4.93 0.98", "Zn 50 (5 O) 3.64 -16.4 -18.0 -18.3 -18.6 0.68"]}, "run_times": ["r²SCAN ground state, with core levels and field gradients, in VASP, 2 runs (154 atoms): 504 to 626 s each on 16 vCPUs (AMD EPYC).", "LAK ground state, with core levels and field gradients, in VASP (154 atoms): 758 s on 16 vCPUs (AMD EPYC).", "HSE06 ground state, with core levels and field gradients, in VASP (154 atoms): 3,048 s on 16 vCPUs (Intel Xeon)."]}